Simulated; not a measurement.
{"formula": "PtSn2", "space_group": "P2_1/c", "property": "electric field gradients and quadrupole couplings", "method": {"name": "r²SCAN", "program": "dft", "known_error": "These runs use's own PAW data, which differ from the ground state's."}, "notes": ["The gradients are for atoms at rest. Vzz is the tensor's principal value of largest size. A site's number counts its element's sites in the structure's order.", "Spin–orbit coupling is left out, which can move the gradients at and beside Pt and Sn. In our tests it moved some heavy elements' by next to nothing, and Bi's in Bi₂Se₃ by over half.", "We haven't compared a gradient at Pt with measurement, so the known error doesn't cover it."], "caution": "Some of these results are doubtful; see the notes after them.", "structure": {"cell": {"a": 6.936, "b": 6.599, "c": 6.9, "beta": 118.05}, "sites": [["Pt", "4e", 0.2287, 0.0042, 0.2089], ["Sn", "4e", 0.1496, 0.634, 0.3152], ["Sn", "4e", 0.361, 0.1331, 0.6277]], "relaxed_in": "r²SCAN", "starting_structure": "a calculated one from the Open Quantum Materials Database"}, "values": {"sites": {"Pt": {"Vzz_1e21_V_per_m2": 8.0, "asymmetry": 0.67, "Vzz_axis": "at 49° to its shortest bond (to Sn)"}, "Sn1": {"Vzz_1e21_V_per_m2": -18.6, "asymmetry": 0.45}, "Sn2": {"Vzz_1e21_V_per_m2": 9.56, "asymmetry": 0.91}}}, "ground_state": {"method": "r²SCAN", "program": "dft", "energy_above_hull_meV_per_atom": 14, "magnetic_order": "none"}, "notes_on_the_results": {"notes": ["By Löwdin's projections in the DFT code, Pt's d orbitals hold 9.05 electrons, and dxy + dx²−y² − (dxz + dyz)/2 − dz² is −0.01, with z along the axis of Vzz. These counts move charge from anions to cations, so they compare only between sites with like neighbours, and to about 0.03 electron. A positive imbalance makes Vzz more positive, but uneven p orbitals, which aren't counted, often outweigh it.", "The gradient at Pt is what is left of large parts that cancel.", "At Sn1 and Sn2, a coarser mesh of k-points may change the gradient by up to a quarter, or by 0.04 × 10²¹ V/m² where it is small.", "Where the asymmetry is near 1, Vzz's sign and axis say little.", "The remaining notes are on the crystal's structure and ground state.", "The crystal lies 14 meV per atom above another structure of this formula, a measured one (COD 1539835) in space group Fm-3m."]}, "run_times": {"this_property": ["r²SCAN single point with electric field gradients (12 atoms, 720 k-points): 23 s on 16 vCPUs (Intel Xeon).", "r²SCAN single point with electric field gradients on a coarser k-mesh as a check (12 atoms, 300 k-points): 40 s on 4 vCPUs (Intel Xeon).", "r²SCAN single point (12 atoms, 300 k-points): 11 s on 16 vCPUs (AMD EPYC).", "Together these used 12 vCPU-minutes."]}}